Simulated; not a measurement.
{"formula": "CeSc3S6", "space_group": "P2_1/m", "property": "refractive index and optical absorption", "method": {"name": "r²SCAN by independent particles, moved to HSE06's gap, without excitons, local fields, phonons or spin–orbit coupling", "program": "dft"}, "notes": ["Optical spectrum by independent particles, in the DFT code with r²SCAN, without excitons, local fields, phonons or spin–orbit coupling. Every transition is moved up by 1.29 eV, which makes the least direct gap 1.39 eV, as in HSE06. That is also its band gap.", "The remaining notes are on the crystal's structure and ground state.", "r²SCAN leaves the 4f electron of trivalent Ce at the Fermi level, which can make an insulator a metal. A partly filled 4f shell has several states in r²SCAN, and a calculation can end in one that is up to 0.1 eV per atom above the lowest.", "Beside the open 4f shell of trivalent Ce, Eu or Yb, the gap in r²SCAN usually opens at the 4f levels, and was 4 to 8 times too narrow in our tests on five oxides.", "r²SCAN can choose the wrong magnetic order, or give one to a crystal that really has none."], "caution": "Some of these results are doubtful; see the notes after them.", "values": {"refractive_index_at_589_nm": null, "onset_of_direct_absorption_at_1_per_μm_eV": null}, "structure": {"cell": {"a": 10.694, "b": 3.817, "c": 10.891, "beta": 109.42}, "sites": [["Ce", "2e", 0.0535, 0.25, 0.2], ["Sc", "2e", 0.1608, 0.25, 0.5902], ["Sc", "2e", 0.4485, 0.25, 0.3363], ["Sc", "2e", 0.6775, 0.25, 0.9986], ["S", "2e", 0.1261, 0.25, 0.965], ["S", "2e", 0.39, 0.25, 0.5551], ["S", "2e", 0.4766, 0.25, 0.1122], ["S", "2e", 0.7226, 0.25, 0.7664], ["S", "2e", 0.7965, 0.25, 0.2512], ["S", "2e", 0.9189, 0.25, 0.5862]], "relaxed_in": "r²SCAN", "starting_structure": "a calculated one from the Alexandria database"}, "ground_state": {"method": "r²SCAN", "program": "dft", "energy_above_hull_meV_per_atom": 22, "magnetic_order": "ferromagnetic", "kind_of_order_is_decided_in_this_method": false}, "notes_on_the_results": {"notes": ["The unshifted direct gap is under 0.15 eV. The dipoles grow as one over that gap, and a shift doesn't shrink them, so the absorption near the edge can be far too high. So none of the figures in these notes is given as a value.", "The transition across r²SCAN's least direct gap, at Γ, is weak: its Kane energy 2|p|²/m is 0.08 eV, as a mean over polarisations. The first one at that point whose mean Kane energy is 1 eV or more lies 2.19 eV higher.", "Averaged over polarisations, absorption reaches 1 per μm (10⁴ cm⁻¹) at 1.39 eV, which is at the band gap of 1.39 eV, and 10 per μm at 3.63 eV. At 589 nm (2.10 eV) it is 1.4 per μm.", "Some polarisation reaches 1 per μm at 1.39 eV, and at 2.17 eV all of them do, a spread of 0.78 eV. The first polarisation lies at 22° from b and the last at 12° from a, 72° apart. In between, the strongest absorption falls back to 1.6 per μm, at 2.16 eV.", "Up to 8 eV, the mean ε₂, smoothed by 0.1 eV, has peaks of 1.8 at 1.5 eV, 9.1 at 5.2 eV and 8.9 at 6.3 eV.", "With the ions held, the mean permittivity is 7.00 in the static limit, for a long-wave index of 2.65 and a birefringence of 0.166. At 589 nm the mean refractive index is 2.67 (2.53 at 28° from b, 2.72 at 40° from a and 2.76 at 52° from c), with a birefringence of 0.233. That photon's energy lies above the direct gap, so the index there is the real part of a complex one, and can change fast with the wavelength. The mean index rises by 0.1557 from 656 to 486 nm, for an Abbe number of 10.8, which doesn't count, since the crystal absorbs at or near those wavelengths.", "Sunlight (AM1.5G) offers 33.3 mA/cm² above the band gap of 1.39 eV, of which a film 500 nm thick on a mirror, with no reflection at its front, absorbs 30.1. With only the radiative loss of a perfect absorber with that gap, the film's efficiency would be 30.3%.", "The shift exceeds the gap that it corrects, so the strength of the absorption near the edge is uncertain. In a magnet one shift for all transitions is crude, and those within an ion's own shell, which colour many such crystals, are missing. Its magnetic order, with its orbitals, has less symmetry than the given structure, and so adds to any difference between polarisations. Domains, or warmth, would average that part out. r²SCAN misplaces the f levels of Ce, so the transitions from or to them are unreliable.", "The remaining notes are on the crystal's structure and ground state.", "The magnetic order is undecided, since the lowest states are too close to rank with confidence."], "on_the_method": {"known_error": "Our tests don't cover a spectrum that fails its checks."}}, "run_times": {"this_property": ["HSE06 single point with band energies (20 atoms, 20 k-points, bands at 5 k-points, spin-polarised): 87 min on 16 vCPUs (Intel Xeon).", "r²SCAN single point with independent-particle optics, with its SCF unconverged, 4 runs (20 atoms, 224 k-points, spin-polarised): from 18 min (1 k-point for the optics, 79 empty bands) to 36 min (134 empty bands) on 16 vCPUs (Intel Xeon), summing to 1.8 h.", "r²SCAN single point with independent-particle optics, 2 runs (20 atoms, 224 k-points, spin-polarised): 15 min (1 k-point for the optics, 79 empty bands) and 43 min (134 empty bands, k·p interpolation between the k-points) on 32 vCPUs (Intel Xeon).", "Together these used 82 vCPU-hours."]}}